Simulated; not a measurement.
{"formula": "Ge3N4", "space_group": "Fd-3m", "property": "relaxed structure and ground state", "method": {"name": "vdW-DF2", "program": "VASP 6.6.1", "in_general": "The crystal is relaxed with density functional theory in VASP, a plane-wave PAW code, using vdW-DF2, a nonlocal van der Waals functional, with spin. DFT starts from a learned potential's guess (PET-MAD or PET-OMat) where that lies near the starting structure, and from the starting structure too where the guess goes far. A few collinear magnetic orders are tried wherever a moment survives, and the relaxation keeps the starting symmetry unless such an order lowers it. All this is at 0 K, for perfectly ordered crystals, without zero-point energy, spin–orbit coupling or a Hubbard U. VASP gives the energies, forces and stresses, and our own optimiser moves the atoms and the cell, with the stress corrected for the finite cutoff."}, "structure": {"origin_choice": 2, "cell": {"a": 8.511}, "sites": [["Ge", "8a", 0.125, 0.125, 0.125], ["Ge", "16d", 0.5, 0.5, 0.5], ["N", "32e", 0.2587, 0.2587, 0.2587]], "relaxed_in": "vdW-DF2", "starting_structure": "a calculated one from the Materials Project", "before_relaxation": {"space_group": "Fd-3m", "origin_choice": 2, "cell": {"a": 8.312}, "sites": [["Ge", "8a", 0.125, 0.125, 0.125], ["Ge", "16d", 0.5, 0.5, 0.5], ["N", "32e", 0.2582, 0.2582, 0.2582]]}}, "values": {"volume_Å3_per_atom": 11.01, "density_g_per_cm3": 5.9, "formation_energy_eV_per_atom": 0.317, "band_gap_eV": 0.88, "least_direct_gap_eV": 0.88, "magnetic_order": "none"}, "notes_on_the_results": {"notes": ["Relaxed Ge₃N₄: space group Fd-3m, 14 atoms in the primitive cell, 11.01 Å³ per atom, 5.90 g/cm³", "Neighbours: Ge1 has 4 N at 1.97 Å [GeN₄ tetrahedron]. Ge2 has 6 N at 2.06 Å [GeN₆ octahedron, angles 86 to 94°]. N has 4 Ge (1 at 1.97 and 3 at 2.06 Å). The shortest Ge–Ge distance is 3.01 Å.", "Formation energy: 0.317 eV per atom, from Ge (space group Fd-3m) and N₂ molecules.", "Magnetism: no moments survive from a start with parallel spins.", "Band gap (vdW-DF2): 0.88 eV, direct, at Γ."]}, "run_times": {"this_calculation": ["VASP, vdW-DF2 single point, 2 runs (14 atoms): 26 s (3×3×3 k-mesh, spin-polarised, light settings) and 77 s (5×5×5 k-mesh) on 16 vCPUs (AMD EPYC).", "The learned potential PET-OMat, finite-difference Hessian to precondition DFT's relaxation, 2 runs (14 atoms): 6 to 9 s each on 4 vCPUs (AMD EPYC).", "VASP, vdW-DF2 relaxation, 2 runs (14 atoms, 3 steps): 64 s (3×3×3 k-mesh) and 1.8 min (4×4×4 k-mesh) on 16 vCPUs (Intel Xeon).", "VASP, vdW-DF2 single point with band energies (14 atoms, 5×5×5 k-mesh, bands at 71 k-points): 1.9 min on 16 vCPUs (Intel Xeon).", "Together these used 1.8 vCPU-hours."]}}